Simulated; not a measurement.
{"material": "amorphous Ge₁₉As₁₇S₃₃Se₃₁", "family": "infrared chalcogenide glasses", "design": {"base": "S", "second": "Ge", "second_percent": 19, "third": "Se", "third_percent": 31, "fourth": "As", "fourth_percent": 17}, "nominal_atomic_percent": {"As": 17.0, "Ge": 19.0, "S": 33.0, "Se": 31.0}, "method": "One cell of this glass, which learned potentials quenched from the melt and DFT then relaxed. One cell's values scatter about the glass's. The melts were cooled under a load, which was chosen to bring six trial glasses near their measured densities. So fast a quench leaves more disorder than a real glass has, and the composition may really crystallise or unmix. VASP then calculated the cells in r²SCAN+rVV10 at one k-point, without spin. A cell counts as relaxed if no force is over 0.15 eV/Å. A learned potential proposes how the ions follow a strain or a field, and directions in which it slides are pinned. That can leave one cell's modulus a fifth too high. The moduli are Voigt's averages, an upper bound. Neighbours are counted within 0.4 Å of the sum of their covalent radii but not across four-membered rings, and their means are over the atoms. The mean bond length averages each kind of bond's median. The formation energy is from the elements' crystals and molecules, whose runs had their own cutoff and k-meshes, with no correction. The electrons' responses are plain r²SCAN's. The spectrum is of independent electrons on a finer mesh, with the empty bands raised by HSE06's shift. Tauc's line is fitted where α is 100,000 to 400,000 per cm. The index is at 1550 nm, from that spectrum alone. The index leaves out the defects' absorption, below the Tauc gap or under 0.25 eV in r²SCAN. A nearly gapless cell's index can be a fifth from the others'.", "check_against_measurements": {"summary": "Against measurements on chalcogenide films and glasses, this method's mean error, and its root-mean-square error in a change, were: density 3% low and 4% (32 cases, and 1 with no value); Young's modulus 14% low and 20% (32 cases); index 7% high and 11% (18 cases); dielectric constant κ 4% high and 24% (8 cases, and 2 with no value); Tauc gap 22% low and 29% (27 cases). Over amorphous materials of all sorts, they were 1% high and 2% for 50 bond lengths, and 1% high and 13% for 53 coordination numbers. Between like materials the Tauc gap did no better than predicting no change. There were too few cases to judge dielectric constant κ. No formation energy or thermal conductivity was compared.", "properties": {"density": {"bar": "met", "least_change_taken_as_resolved": "10%"}, "Young's modulus": {"bar": "missed, with an error in a change of 20%, against a bar of 13% and 44% for predicting no change", "least_change_taken_as_resolved": "22%"}, "refractive index": {"bar": "missed, with an error in a change of 11%, against a bar of 3.5% and 22% for predicting no change", "least_change_taken_as_resolved": "13%"}, "mean bond length": {"bar": "missed, with an error in a change of 2.7% among films, against a bar of 2% and 22% for predicting no change", "least_change_taken_as_resolved": "4%"}, "mean coordination number": {"bar": "missed, with an error in a change of 13% (15% among films), against a bar of 10% and 69% for predicting no change", "least_change_taken_as_resolved": "17%"}}, "failed": {"Tauc gap, between like materials": "an error in a change of 29%, against a bar of 9% and 24% for predicting no change"}}, "atoms_in_the_cell": {"As": 18, "Ge": 20, "S": 34, "Se": 32}, "density_g_per_cm3": 3.53, "youngs_modulus_gpa": 14.67, "mean_coordination": 2.558, "mean_bond_length_angstrom": 2.321, "formation_energy_ev_per_atom": -0.192, "static_dielectric_constant": 7.106, "refractive_index": 2.311, "tauc_gap_ev": 2.225, "bulk_modulus_gpa": 11.867, "shear_modulus_gpa": 5.669, "electronic_dielectric_constant": 5.333, "hse06_gap_between_levels_at_gamma_ev": 2.388, "failures": [], "structure_from_the_learned_potential": {"cubic_cell_side_angstrom": 14.448, "positions_angstrom": {"As": [[1.993, 11.44, 0.286], [12.98, 11.645, 13.917], [5.332, 9.747, 5.36], [14.329, 6.242, 8.193], [7.928, 0.599, 4.128], [13.374, 3.647, 3.834], [0.511, 7.32, 6.003], [12.191, 7.652, 3.412], [9.5, 0.338, 13.621], [12.096, 10.801, 7.417], [6.286, 3.039, 6.242], [6.077, 1.365, 12.488], [10.845, 6.602, 9.734], [4.726, 1.748, 0.904], [4.631, 0.279, 4.161], [0.894, 13.15, 6.688], [12.143, 1.207, 11.287], [9.183, 12.574, 6.755]], "Ge": [[4.942, 9.296, 8.947], [10.432, 5.16, 2.072], [3.602, 7.136, 1.638], [2.342, 2.918, 12.311], [3.327, 10.939, 11.534], [1.616, 12.406, 3.809], [11.879, 3.329, 8.818], [8.338, 7.43, 0.095], [1.569, 8.327, 9.726], [0.458, 1.86, 9.706], [10.533, 1.727, 2.172], [9.722, 11.145, 9.915], [9.045, 8.782, 11.506], [5.734, 6.325, 7.058], [1.992, 5.243, 3.371], [6.83, 8.772, 2.355], [3.437, 0.031, 10.753], [13.265, 10.596, 2.434], [8.665, 4.652, 8.076], [4.201, 4.732, 13.604]], "S": [[8.774, 9.161, 9.323], [13.893, 2.778, 7.921], [5.346, 10.207, 10.936], [0.562, 12.426, 13.294], [10.994, 7.71, 11.7], [2.698, 0.763, 12.737], [4.17, 5.344, 2.843], [7.001, 6.632, 1.71], [7.399, 7.653, 12.51], [10.936, 1.927, 14.434], [11.931, 11.234, 9.677], [0.023, 13.697, 4.659], [3.853, 11.883, 13.488], [6.46, 13.358, 3.93], [8.7, 12.879, 8.986], [9.228, 3.435, 2.851], [4.616, 7.619, 5.641], [8.851, 5.542, 10.086], [6.19, 0.22, 0.03], [9.287, 10.923, 12.115], [5.338, 2.126, 3.065], [7.886, 6.037, 6.474], [4.583, 4.441, 6.756], [1.391, 6.993, 2.087], [0.393, 3.341, 11.388], [2.822, 12.365, 5.721], [1.544, 5.367, 5.54], [13.873, 0.017, 10.378], [10.086, 6.827, 3.514], [2.251, 3.893, 14.304], [4.062, 4.073, 11.461], [5.628, 14.214, 10.86], [10.826, 1.496, 9.454], [10.69, 4.229, 7.154]], "Se": [[2.695, 1.542, 9.025], [2.46, 12.497, 9.959], [2.001, 6.052, 9.316], [11.547, 12.949, 6.541], [13.701, 8.307, 9.255], [11.095, 13.693, 12.127], [7.551, 9.412, 4.497], [6.037, 3.694, 0.233], [12.727, 4.692, 1.748], [1.093, 3.091, 2.916], [4.477, 9.297, 2.21], [12.629, 6.775, 5.598], [8.534, 9.644, 0.943], [11.56, 9.936, 3.915], [0.013, 10.899, 7.143], [8.394, 1.647, 11.923], [8.877, 0.442, 6.342], [12.83, 12.757, 1.64], [1.803, 9.164, 11.924], [12.434, 1.453, 3.542], [4.894, 1.09, 6.429], [9.508, 14.077, 2.602], [4.133, 7.066, 13.778], [13.342, 9.398, 0.395], [10.049, 5.835, 14.277], [5.568, 7.044, 9.316], [7.243, 2.828, 8.468], [2.736, 9.628, 8.146], [0.945, 10.19, 3.469], [6.24, 10.552, 7.434], [2.617, 13.264, 1.843], [12.254, 4.854, 10.61]]}}, "structure_relaxed_by_dft": {"cubic_cell_side_angstrom": 14.453, "positions_angstrom": {"As": [[2.008, 11.423, 0.255], [12.967, 11.601, 13.838], [5.321, 9.81, 5.396], [14.383, 6.212, 8.114], [7.881, 0.574, 4.259], [13.387, 3.602, 3.884], [0.584, 7.336, 5.941], [12.168, 7.752, 3.476], [9.457, 0.398, 13.633], [12.138, 10.764, 7.476], [6.199, 3.104, 6.193], [6.051, 1.341, 12.479], [10.833, 6.536, 9.723], [4.786, 1.788, 0.885], [4.587, 0.339, 4.096], [0.787, 13.162, 6.642], [12.157, 1.216, 11.266], [9.244, 12.488, 6.878]], "Ge": [[4.985, 9.342, 8.964], [10.404, 5.217, 2.181], [3.61, 7.133, 1.635], [2.372, 2.931, 12.281], [3.346, 10.942, 11.523], [1.592, 12.386, 3.77], [11.889, 3.284, 8.754], [8.348, 7.43, 0.136], [1.612, 8.325, 9.712], [0.468, 1.852, 9.693], [10.442, 1.79, 2.225], [9.836, 11.101, 10.019], [9.102, 8.713, 11.549], [5.763, 6.371, 7.082], [1.99, 5.197, 3.311], [6.812, 8.814, 2.361], [3.405, 0.008, 10.769], [13.202, 10.645, 2.419], [8.669, 4.613, 8.037], [4.241, 4.76, 13.573]], "S": [[8.843, 9.148, 9.372], [13.911, 2.724, 7.874], [5.385, 10.221, 10.973], [0.56, 12.379, 13.26], [11.035, 7.598, 11.717], [2.698, 0.773, 12.751], [4.185, 5.331, 2.826], [7.025, 6.651, 1.774], [7.436, 7.591, 12.526], [10.832, 2.019, 0.022], [12.044, 11.208, 9.755], [14.407, 13.666, 4.577], [3.848, 11.931, 13.465], [6.383, 13.363, 4.041], [8.795, 12.841, 9.115], [9.185, 3.505, 2.98], [4.666, 7.651, 5.629], [8.848, 5.456, 10.075], [6.255, 0.233, 0.031], [9.399, 10.844, 12.212], [5.472, 2.128, 3.031], [7.9, 6.031, 6.454], [4.55, 4.51, 6.81], [1.393, 6.968, 2.045], [0.423, 3.367, 11.353], [2.757, 12.421, 5.714], [1.459, 5.305, 5.464], [13.892, 0.004, 10.393], [10.064, 6.929, 3.582], [2.291, 3.917, 14.278], [4.108, 4.077, 11.429], [5.609, 14.19, 10.871], [10.839, 1.445, 9.419], [10.699, 4.197, 7.093]], "Se": [[2.712, 1.525, 9.031], [2.449, 12.487, 9.944], [2.032, 6.038, 9.292], [11.585, 12.918, 6.607], [13.75, 8.26, 9.227], [11.104, 13.753, 12.211], [7.533, 9.53, 4.482], [6.085, 3.729, 0.208], [12.696, 4.728, 1.853], [1.059, 3.054, 2.833], [4.454, 9.313, 2.201], [12.676, 6.876, 5.642], [8.499, 9.678, 0.928], [11.52, 10.034, 3.953], [0.024, 10.872, 7.072], [8.372, 1.589, 11.856], [8.795, 0.332, 6.453], [12.788, 12.779, 1.525], [1.817, 9.162, 11.907], [12.37, 1.438, 3.533], [4.714, 1.212, 6.345], [9.406, 14.139, 2.627], [4.209, 7.091, 13.791], [13.24, 9.387, 0.415], [10.072, 5.841, 14.364], [5.646, 7.106, 9.335], [7.221, 2.799, 8.394], [2.787, 9.659, 8.145], [0.913, 10.178, 3.373], [6.279, 10.614, 7.466], [2.641, 13.229, 1.822], [12.263, 4.78, 10.566]]}}, "run_times": ["melt and quench on a learned NEP in LAMMPS, and an anneal on PET-MAD-S 1.6, 6 runs (96 to 104 atoms): 1,356 to 1,738 s each on 4 vCPUs (AMD EPYC).", "r²SCAN+rVV10 relaxation in VASP, 6 runs (96 to 104 atoms): 389 to 1,231 s each on 16 vCPUs (AMD EPYC, Intel Xeon).", "r²SCAN response to a field in VASP, 4 runs (96 to 104 atoms): 841 to 5,105 s each on 16 vCPUs (AMD EPYC, Intel Xeon).", "r²SCAN+rVV10 force constants in VASP, 4 runs (96 to 104 atoms): 438 to 1,805 s each on 16 vCPUs (AMD EPYC, Intel Xeon).", "r²SCAN+rVV10 elastic constants in VASP, 6 runs (96 to 104 atoms): 762 to 1,788 s each on 16 vCPUs (AMD EPYC, Intel Xeon).", "HSE06 levels in VASP, 4 runs (96 to 104 atoms): 147 to 250 s each on 16 vCPUs (AMD EPYC).", "r²SCAN optical spectrum in VASP, 4 runs (96 to 104 atoms): 627 to 1,286 s each on 16 vCPUs (AMD EPYC)."]}